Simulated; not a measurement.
{"film": "amorphous In–Ga–Zn oxide (In:Ga:Zn = 2:1:1)", "defect": "two H in an oxygen vacancy", "method": "Plane-wave PAW DFT in VASP 6.6.1, with the potentials In_d, Ga_d_GW, Zn, O and H, at 450 eV, in a periodic amorphous cell of about 72 metal atoms, made self-consistent at the one k-point (¼, ¼, ¼). Each run begins with a rough one in PBEsol, which in a charged cell gives a BRMIX warning, as it starts from neutral atoms. Every run is a single point at a structure that r²SCAN relaxed in our DFT code, in a cell that a learned potential had quenched. A defect's structure is a minimum from a search about one site. It needn't be the lowest there, nor its charge the stable one. The cell has one defect for about 100 O, and a uniform background cancels any charge. Its O are matched to the perfect film's by the least movement, which also names any vacant site, and a distance from the defect is from the nearest of that site and its H. r²SCAN and LAK are meta-GGAs, and HSE06 is a screened hybrid. A quadrupole coupling, as NMR sees it, is C_Q = eQV_zz/h, where V_zz is the largest principal value in size of the electric field gradient at the nucleus, with the atoms at rest and no spin. η is that tensor's asymmetry, from 0 to 1, and near 1 the sign of C_Q means little. Q is 2.85783 for ²H, −25.58 for ¹⁷O, 772 for ¹¹⁵In, 107 for ⁷¹Ga and 122 for ⁶⁷Zn, in mb (Pyykkö, Mol. Phys. 116, 1328, 2018), the last good to 8%. The cores are frozen, so their polarisation is left out. The atoms described are any H, any hydroxyl's O, the nearest metal to any H on metal and, where electrons are trapped, the nearby metal or pair of metals whose spheres gain most s electrons in r²SCAN. Beside an H, those must also match the metals that hold the electrons in our DFT code. If that leaves no O or no metal, the most changed one is added, which is that within 4 Å whose 1s level the defect moves most, up or down. In, Ga and Zn count as bonded to O within 2.65, 2.35 and 2.5 Å, and to H within 2.45, 2.2 and 2.25, and H to O within 1.3.", "film's_making": "The film is modelled by 8 cubic, periodic and stoichiometric cells of 171 atoms, with no surface and no hydrogen of their own. A learned potential cooled each from a melt, at 10 K/ps from 1,900 to 700 K, at no pressure. r²SCAN relaxed the cells to zero pressure, though a cube keeps a shear stress of about 1 GPa, and aged them: it put a vacancy (neutral, and +2) or a proton at each O, or a hydride beside each metal atom, relaxed, undid that and relaxed again, and kept any form that was over 0.04 eV lower with no O–O or metal–metal bond. A wider search can still find lower ones. A sputtered or ALD film isn't made so, and its structure may differ.", "known_errors": "Against PySCF's r²SCAN with all electrons in 11 small molecules, the gradients at In, Ga and Zn were on average 10 to 12% too small with the usual potentials, and 2 to 4% with semicore ones, which free the next s and p shells. With either they were about 4% too small at O, and 3% too large at H. In four cells of amorphous InGaZnO₄, semicore potentials raised In's by 10%, Ga's by 9% and Zn's by 4%. No value here is corrected for that. In five defects' cells with the usual potentials, a cutoff of 600 eV or four k-points moved an element's in r²SCAN by under 1% on average. No larger cell was tried, and no second code has repeated a film.", "lab_check": "Against seven measured couplings of Zn, Ga and O in crystalline oxides and hydroxides, r²SCAN's median miss was 20%, which misses our bar of 15%, LAK's 20% and HSE06's 18%. r²SCAN's were 20 to 26% too small at three Ga, 43% at the one Zn, and up to 17% too large at three O. With semicore potentials, which we tried afterwards, its median miss was 18%. We found none at In or H, or in a film.", "series": "Quadrupole couplings: pairs of H in oxygen vacancies in amorphous In–Ga–Zn oxide (In:Ga:Zn = 2:1:1)", "cell": {"name": "cell 1, site 106", "atoms_with_no_defect": "In36 Ga18 Zn18 O99", "side_Å": 13.07, "film's_density_g/cm³": 6.1}, "charge": "0", "hydrogen_is": "two H on metals", "metals_about_the_vacant_site_in_the_perfect_film": "In4", "atoms_within_4_Å_of_the_defect_or_described_below,_by_their_numbers_in_this_cell,_xyz_in_Å": "the vacant site: -0.02 2.50 -1.14; H 170: 0.00 0.00 0.00; H 171: -0.45 2.68 -0.75; In 23: 1.72 -0.25 0.40; In 29: 0.26 4.37 -1.00; In 26: -1.00 -1.52 0.89; In 5: -2.34 1.80 -0.91; O 151: -2.19 0.41 0.88; In 7: 1.29 1.89 -3.36; O 113: 0.86 -1.37 2.15; O 157: 1.73 3.90 -2.71; O 111: -1.56 0.36 -2.24; O 161: 1.88 -2.03 -0.63; O 93: 2.10 0.70 -1.84; O 97: -0.75 5.25 0.64; O 102: -2.77 3.02 -2.73; O 115: 0.38 1.65 2.57; Zn 65: -1.50 1.33 2.43; O 83: -0.81 5.28 -2.51; O 133: -2.07 -2.26 -0.78; O 104: -0.55 2.13 -4.35; O 110: -3.69 3.15 -0.12; Ga 37: -2.78 -0.96 -1.87; In 30: -1.41 4.02 -4.00; In 13: 1.95 -1.42 -2.60; O 130: 2.01 5.32 -0.39; O 86: 3.60 0.59 0.47; Ga 46: -1.65 4.73 2.14; O 159: -0.46 -3.57 1.28; O 128: -2.29 3.07 2.70; In 24: 1.09 0.04 3.78; Zn 56: -2.08 0.88 -4.08; O 160: -2.66 -2.06 2.07; O 167: 3.85 3.07 -0.62; Ga 39: 3.29 4.63 -1.66", "about_this_form": ["The film doesn't go back once this defect is undone, so its changes include a lasting rearrangement."], "nuclei": [{"nucleus": "²H of atom 170", "is": "an H on metal", "neighbours_(and_how_many_O_each_metal_has)": "In at 1.79 Å (4 O), In at 2.02 Å (5 O); nearest O at 2.39 and 2.69 Å", "C_Q_MHz": {"r²SCAN": 0.046, "LAK": 0.048, "HSE06": 0.046}, "η": {"r²SCAN": 0.63, "LAK": 0.62, "HSE06": 0.64}}, {"nucleus": "²H of atom 171", "is": "an H on metal", "neighbours_(and_how_many_O_each_metal_has)": "In at 1.85 Å (4 O), In at 2.09 Å (5 O); nearest O at 2.94 and 2.97 Å", "C_Q_MHz": {"r²SCAN": 0.052, "LAK": 0.054, "HSE06": 0.054}, "η": {"r²SCAN": 0.15, "LAK": 0.14, "HSE06": 0.15}}, {"nucleus": "¹⁷O of atom 86", "is": "the most changed O within 4 Å", "neighbours_(and_how_many_O_each_metal_has)": "In at 2.05 Å (4 O), Ga at 2.07 Å (5 O), In at 2.14 Å (5 O), In at 2.40 Å (6 O)", "from_the_defect_Å": 3.67, "in_the_perfect_film": "Ga at 1.97 Å (5 O), In at 2.03 Å (5 O), In at 2.07 Å (6 O)", "moved_from_there_Å": 0.8, "in_the_perfect_film_in_r²SCAN": {"C_Q_MHz": 4.16, "η": 0.31}, "C_Q_MHz": {"r²SCAN": -2.59, "LAK": -2.46, "HSE06": -2.73}, "η": {"r²SCAN": 0.63, "LAK": 0.6, "HSE06": 0.65}}, {"nucleus": "¹¹⁵In of atom 23", "is": "the nearest metal to an H on metal", "neighbours": "O at 2.05, 2.06, 2.25 and 2.47 Å; H at 1.79 Å; nearest metal In at 3.05 Å", "from_the_defect_Å": 1.79, "in_the_perfect_film": "O at 2.07, 2.15, 2.19, 2.23, 2.35 and 2.51 Å; nearest metal In at 3.12 Å", "moved_from_there_Å": 1.47, "in_the_perfect_film_in_r²SCAN": {"C_Q_MHz": 224, "η": 0.93}, "C_Q_MHz": {"r²SCAN": -316, "LAK": -316, "HSE06": -334}, "η": {"r²SCAN": 0.88, "LAK": 0.87, "HSE06": 0.87}}, {"nucleus": "¹¹⁵In of atom 29", "is": "the nearest metal to an H on metal", "neighbours": "O at 2.06, 2.09, 2.12 and 2.30 Å; H at 1.85 Å; nearest metal Ga at 3.11 Å", "from_the_defect_Å": 1.85, "in_the_perfect_film": "O at 2.06, 2.07, 2.10, 2.10 and 2.31 Å; nearest metal Ga at 3.11 Å", "moved_from_there_Å": 0.23, "in_the_perfect_film_in_r²SCAN": {"C_Q_MHz": -161, "η": 0.3}, "C_Q_MHz": {"r²SCAN": -114, "LAK": -114, "HSE06": -121}, "η": {"r²SCAN": 0.89, "LAK": 0.89, "HSE06": 0.89}}], "other_atoms_within_4_Å": {"columns": "the atom (and its neighbours), its distance from the defect in Å, C_Q in MHz in the perfect film in r²SCAN, the same here in r²SCAN, LAK and HSE06, and η here in r²SCAN", "rows": ["In 26 (5 O and 1 H, was 6 O) 2.02 122 128 127 135 0.34", "In 5 (5 O and 1 H, was 6 O) 2.09 -175 -293 -291 -313 0.77", "O 151 (In3Zn) 2.39 2.44 -0.98 -0.96 -1.09 0.68", "In 7 (4 O, was 5 O) 2.65 -232 -226 -224 -240 0.25", "O 113 (In3Ga, was In2Ga) 2.69 5.07 1.79 1.66 1.91 0.99", "O 157 (In3Ga) 2.74 2.78 2.45 2.36 2.55 0.91", "O 111 (InGaZn) 2.75 2.20 2.48 2.26 2.61 0.46", "O 161 (In2Zn, was In3) 2.83 -5.16 4.15 3.81 4.40 0.80", "O 93 (In3Ga) 2.87 3.66 3.86 3.63 4.05 0.67", "O 97 (In2Ga) 2.94 6.00 5.82 5.40 6.06 0.49", "O 102 (In3) 3.07 4.55 4.37 3.99 4.62 0.47", "O 115 (In2Zn, was In3Zn) 3.07 -3.45 -2.78 -2.63 -2.93 0.94", "Zn 65 (4 O) 3.15 -12.9 23.1 23.6 23.4 0.43", "O 83 (In2Zn) 3.16 4.77 4.94 4.53 5.20 0.21", "O 133 (InGa2) 3.17 5.22 5.32 4.87 5.57 0.54", "O 104 (In2Zn) 3.26 -2.66 -3.81 -3.72 -3.94 0.82", "O 110 (In2Zn, was In2Zn2) 3.34 -3.09 4.55 4.18 4.79 0.69", "Ga 37 (4 O) 3.49 17.0 -12.7 -12.6 -13.1 0.82", "In 30 (5 O) 3.52 172 184 181 195 0.52", "In 13 (5 O) 3.54 -250 -240 -237 -257 0.26", "O 130 (In2Ga) 3.56 4.89 4.74 4.42 4.98 0.43", "Ga 46 (4 O) 3.75 21.1 21.7 21.6 22.3 0.42", "O 159 (In2GaZn) 3.82 2.12 2.86 2.60 3.10 0.50", "O 128 (InGaZn, was InGaZn2) 3.93 4.40 4.51 4.29 4.67 0.84", "In 24 (6 O) 3.94 207 -155 -153 -165 0.44", "Zn 56 (4 O) 3.94 17.2 19.3 19.6 19.5 0.69", "O 160 (In2GaZn) 3.95 1.68 1.15 1.06 1.19 0.49", "O 167 (InGa2Zn, was Ga2Zn) 3.95 4.46 2.72 2.53 2.90 0.79", "Ga 39 (6 O) 3.97 8.1 6.7 6.8 6.9 0.90"]}, "run_times": ["r²SCAN ground state, with core levels and field gradients, in VASP, 2 runs (171 to 172 atoms): 657 to 848 s each on 16 vCPUs (AMD EPYC).", "LAK ground state, with core levels and field gradients, in VASP (172 atoms): 825 s on 16 vCPUs (Intel Xeon).", "HSE06 ground state, with core levels and field gradients, in VASP (172 atoms): 3,862 s on 16 vCPUs (Intel Xeon)."]}